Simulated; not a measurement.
{"formula": "Bi3SnS6", "space_group": "P2_1/m", "property": "electric field gradients and quadrupole couplings", "method": {"name": "r²SCAN+rVV10", "program": "dft", "known_error": "In our tests on 74 crystals, 83 quadrupole couplings of various elements lay typically 10% from the measured ones, and within 25% four times in five, though small ones can be far off."}, "notes": ["The gradients are for atoms at rest. Vzz is the tensor's principal value of largest size. A coupling is the size of eQVzz/h, for the isotope's tabulated quadrupole moment Q (Stone, IAEA, INDC(NDS)-0833, 2021, and for Bi arXiv:2503.19488). A site's number counts its element's sites in the structure's order. The gradients are calculated with harder PAW data than usual, which can change the gradients at elements other than Bi by about a tenth.", "Spin–orbit coupling is left out, which can move the gradients at and beside Bi and Sn. In our tests it moved some heavy elements' by next to nothing, and Bi's in Bi₂Se₃ by over half."], "caution": "Some of these results are doubtful; see the notes after them.", "values": {"sites": {"Bi1": {"Vzz_1e21_V_per_m2": -22.4, "asymmetry": 0.38, "Vzz_axis": "at 34° to its shortest bond (to S)", "isotope": "209Bi", "quadrupole_coupling_size_MHz": 228, "highest_NQR_line_MHz": 37.6}, "Bi2": {"Vzz_1e21_V_per_m2": 4.95, "asymmetry": 0.06, "Vzz_axis": "at 76° to its shortest bond (to S)", "isotope": "209Bi", "quadrupole_coupling_size_MHz": 50.5, "highest_NQR_line_MHz": 8.42}, "Bi3": {"Vzz_1e21_V_per_m2": 8.86, "asymmetry": 0.43, "Vzz_axis": "at 72° to its shortest bond (to S)", "isotope": "209Bi", "quadrupole_coupling_size_MHz": 90.4, "highest_NQR_line_MHz": 14.8}, "Sn": {"Vzz_1e21_V_per_m2": 3.63, "asymmetry": 0.32}, "S1": {"Vzz_1e21_V_per_m2": -12.1, "asymmetry": 0.27, "isotope": "33S", "quadrupole_coupling_size_MHz": 20.3, "highest_NQR_line_MHz": 10.3}, "S2": {"Vzz_1e21_V_per_m2": 4.83, "asymmetry": 0.45, "isotope": "33S", "quadrupole_coupling_size_MHz": 8.11, "highest_NQR_line_MHz": 4.19}, "S3": {"Vzz_1e21_V_per_m2": 4.79, "asymmetry": 0.6, "isotope": "33S", "quadrupole_coupling_size_MHz": 8.03, "highest_NQR_line_MHz": 4.25}, "S4": {"Vzz_1e21_V_per_m2": 4.74, "asymmetry": 0.63, "isotope": "33S", "quadrupole_coupling_size_MHz": 7.96, "highest_NQR_line_MHz": 4.23}, "S5": {"Vzz_1e21_V_per_m2": -2.58, "asymmetry": 0.99, "isotope": "33S", "quadrupole_coupling_size_MHz": 4.34, "highest_NQR_line_MHz": 2.5}, "S6": {"Vzz_1e21_V_per_m2": -4.31, "asymmetry": 0.34, "isotope": "33S", "quadrupole_coupling_size_MHz": 7.23, "highest_NQR_line_MHz": 3.69}}}, "structure": {"cell": {"a": 11.689, "b": 3.894, "c": 11.864, "beta": 107.56}, "sites": [["Bi", "2e", 0.0333, 0.25, 0.3304], ["Bi", "2e", 0.4266, 0.25, 0.8418], ["Bi", "2e", 0.6592, 0.25, 0.5696], ["Sn", "2e", 0.8065, 0.25, 0.0245], ["S", "2e", 0.0433, 0.25, 0.89], ["S", "2e", 0.2286, 0.25, 0.2648], ["S", "2e", 0.3822, 0.25, 0.0594], ["S", "2e", 0.4339, 0.25, 0.6072], ["S", "2e", 0.7432, 0.25, 0.2143], ["S", "2e", 0.877, 0.25, 0.5135]], "relaxed_in": "r²SCAN+rVV10", "starting_structure": "a calculated one from the Alexandria database"}, "ground_state": {"method": "r²SCAN+rVV10", "program": "dft", "energy_above_hull_meV_per_atom": 103, "magnetic_order": "none"}, "notes_on_the_results": {"notes": ["By Löwdin's projections, Bi1's p orbital along the axis of Vzz holds 0.79 electrons, and the two across it 0.71 each on average; Bi2's p orbital along the axis of Vzz holds 0.72 electrons, and the two across it 0.73 each on average; Bi3's p orbital along the axis of Vzz holds 0.69 electrons, and the two across it 0.73 each on average. These counts move charge from anions to cations, so they compare only between sites with like neighbours, and to about 0.03 electron. In our tests an imbalance of under 0.2 electron followed the gradient poorly.", "At Sn, S1, S2, S3, S4, S5 and S6, a coarser mesh of k-points may change the gradient by up to a quarter, or by 0.04 × 10²¹ V/m² where it is small.", "Where the asymmetry is near 1, Vzz's sign and axis say little.", "The remaining notes are on the crystal's structure and ground state.", "In the search of magnetic orders, one start lost its moments as it relaxed, and ended about 19 meV per atom below the ground state that is given, in another structure. So the crystal has a lower form."]}, "run_times": {"this_property": ["r²SCAN+rVV10 single point with electric field gradients, 2 runs (20 atoms, 800 eV cutoff): 1.8 min (192 k-points) and 2.5 min (384 k-points) on 16 vCPUs (AMD EPYC).", "r²SCAN+rVV10 single point (20 atoms, 192 k-points): 47 s on 16 vCPUs (AMD EPYC).", "Together these used 83 vCPU-minutes."]}}